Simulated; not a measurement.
{"formula": "Y2Pt5Cu2Zn", "space_group": "P4/mbm", "property": "electric field gradients and quadrupole couplings", "method": {"name": "r²SCAN", "program": "dft", "known_error": "These runs use's own PAW data, which differ from the ground state's."}, "notes": ["The gradients are for atoms at rest. Vzz is the tensor's principal value of largest size. A coupling is the size of eQVzz/h, for the isotope's tabulated quadrupole moment Q (Stone, IAEA, INDC(NDS)-0833, 2021). A site's number counts its element's sites in the structure's order.", "Spin–orbit coupling is left out, which can move the gradients at and beside Pt. In our tests it moved some heavy elements' by next to nothing, and Bi's in Bi₂Se₃ by over half."], "caution": "Some of these results are doubtful; see the notes after them.", "values": {"sites": {"Y": {"Vzz_1e21_V_per_m2": -3.4, "asymmetry": 0.39}, "Pt1": {"Vzz_1e21_V_per_m2": -24.0, "asymmetry": 0.42, "Vzz_axis": "at right angles to c"}, "Pt2": {"Vzz_1e21_V_per_m2": -14.4, "asymmetry": 0.65, "Vzz_axis": "at right angles to c"}, "Cu": {"Vzz_1e21_V_per_m2": -5.22, "asymmetry": 0.63, "isotope": "63Cu", "quadrupole_coupling_size_MHz": 27.7, "highest_NQR_line_MHz": 14.8}, "Zn": {"Vzz_1e21_V_per_m2": -2.04, "asymmetry": 0.0, "isotope": "67Zn", "quadrupole_coupling_size_MHz": 6.03, "highest_NQR_line_MHz": 1.81}}}, "structure": {"cell": {"a": 9.291, "c": 3.828}, "sites": [["Y", "4g", 0.1755, 0.6755, 0], ["Pt", "2c", 0, 0.5, 0.5], ["Pt", "8j", 0.0678, 0.2031, 0.5], ["Cu", "4g", 0.3768, 0.8768, 0], ["Zn", "2a", 0, 0, 0]], "relaxed_in": "r²SCAN", "starting_structure": "a calculated one from the Alexandria database"}, "ground_state": {"method": "r²SCAN", "program": "dft", "energy_above_hull_meV_per_atom": 36, "magnetic_order": "none"}, "notes_on_the_results": {"notes": ["By Löwdin's projections in the DFT code, Pt1's d orbitals hold 9.09 electrons, and dxy + dx²−y² − (dxz + dyz)/2 − dz² is +0.05, with z along the axis of Vzz; Pt2's d orbitals hold 9.14 electrons, and dxy + dx²−y² − (dxz + dyz)/2 − dz² is +0.05, with z along the axis of Vzz. These counts move charge from anions to cations, so they compare only between sites with like neighbours, and to about 0.03 electron. A positive imbalance makes Vzz more positive, but uneven p orbitals, which aren't counted, often outweigh it.", "The gradient at Pt1 and Pt2 is what is left of large parts that cancel.", "At Y, Cu and Zn, a coarser mesh of k-points may change the gradient by up to a quarter, or by 0.04 × 10²¹ V/m² where it is small.", "We haven't compared a gradient at Pt1 and Pt2 with measurement, so the known error doesn't cover it."]}, "run_times": {"this_property": ["r²SCAN single point with electric field gradients (20 atoms, 550 k-points): 2.4 min on 4 vCPUs (Intel Xeon).", "r²SCAN single point with electric field gradients on a coarser k-mesh as a check (20 atoms, 256 k-points): 2.2 min on 4 vCPUs (Intel Xeon).", "r²SCAN single point (20 atoms, 256 k-points): 36 s on 16 vCPUs (Intel Xeon).", "Together these used 28 vCPU-minutes."]}}